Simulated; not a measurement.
{"formula": "Mg6Ag5", "space_group": "Immm", "property": "electric field gradients and quadrupole couplings", "method": {"name": "r²SCAN", "program": "dft", "known_error": "In our tests on 74 crystals, 83 quadrupole couplings of various elements lay typically 10% from the measured ones, and within 25% four times in five, though small ones can be far off."}, "notes": ["The gradients are for atoms at rest. Vzz is the tensor's principal value of largest size. A coupling is the size of eQVzz/h, for the isotope's tabulated quadrupole moment Q (Stone, IAEA, INDC(NDS)-0833, 2021). A site's number counts its element's sites in the structure's order."], "caution": "Some of these results are doubtful; see the notes after them.", "values": {"sites": {"Mg1": {"Vzz_1e21_V_per_m2": -0.89, "asymmetry": 0.63, "Vzz_axis": "along c", "isotope": "25Mg", "quadrupole_coupling_size_MHz": 4.3, "highest_NQR_line_MHz": 1.21}, "Mg2": {"Vzz_1e21_V_per_m2": 0.95, "asymmetry": 0.21, "Vzz_axis": "towards a neighbouring Ag", "isotope": "25Mg", "quadrupole_coupling_size_MHz": 4.59, "highest_NQR_line_MHz": 1.36}, "Ag1": {"Vzz_1e21_V_per_m2": null}, "Ag2": {"Vzz_1e21_V_per_m2": 1.22, "asymmetry": 0.82}, "Ag3": {"Vzz_1e21_V_per_m2": null}}}, "structure": {"cell": {"a": 4.642, "b": 6.591, "c": 13.817}, "sites": [["Mg", "4g", 0, 0.2613, 0], ["Mg", "8l", 0, 0.2427, 0.3387], ["Ag", "2b", 0, 0.5, 0.5], ["Ag", "4i", 0, 0, 0.1674], ["Ag", "4j", 0.5, 0, 0.3272]], "relaxed_in": "r²SCAN", "starting_structure": "a calculated one from the Alexandria database"}, "ground_state": {"method": "r²SCAN", "program": "dft", "energy_above_hull_meV_per_atom": 40, "magnetic_order": "none"}, "notes_on_the_results": {"notes": ["In 10²¹ V/m², Vzz comes out as −0.66 (asymmetry 0.52) at Ag1 and +0.79 (asymmetry 0.11) at Ag3. That isn't given as a value, since it changes much with the k-points.", "At Ag2, a coarser mesh of k-points may change the gradient by up to a quarter, or by 0.04 × 10²¹ V/m² where it is small.", "Where the asymmetry is near 1, Vzz's sign and axis say little."]}, "run_times": {"this_property": ["r²SCAN single point with electric field gradients (11 atoms, 960 k-points): 15 s on 16 vCPUs (AMD EPYC).", "r²SCAN single point with electric field gradients (11 atoms, 432 k-points): 25 s on 4 vCPUs (AMD EPYC).", "Together these used 5.7 vCPU-minutes."]}}